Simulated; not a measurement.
{"formula": "Cu2ZnSnS4", "space_group": "I-42m", "property": "point defect", "of": {"defect": "Al on Zn's site"}, "method": {"name": "HSE06 supercell at one k-point, with the atoms held where r²SCAN left them after a search in PBEsol, and corrected for its size", "program": "VASP 6.6.1, with our DFT code for the band gap and the permittivities, and pydefect 0.10.1 for the correction", "known_error": "Twenty donors' levels were 0.13 eV from measured ones on average, but the eight deeper than 0.1 eV were 0.3 off and the worst 1.2."}, "notes": ["Charges from +1 to −1 were calculated, in a supercell of 48 atoms whose images lie 10.1 Å apart. There, at one mean-value k-point, away from Γ, VASP relaxed eight defect structures with PBEsol, and then, with r²SCAN, the best at each charge that the defect held. A relaxation stops, often at its first step in the second functional, once it is predicted to gain under 4 meV more in the first or 8 meV in the second, and that gain is counted. One that runs out of steps may have up to 50 meV left. The size correction (after Kumagai and Oba) uses a static permittivity of 10.5 to 11.2 by axis, from our DFT code's perturbation theory with r²SCAN. That functional gives this crystal a direct gap of only 0.33 eV, so the permittivity is a rough one, from a coarse k-mesh that avoids the points of high symmetry.", "VASP then ran HSE06 on three of the defect's structures and on the perfect cell, with the atoms held. Those are the states that were stable in r²SCAN or might become so, and the hybrid hasn't tested any other charge. The valence-band top is the perfect cell's highest level, moved by r²SCAN's step from its k-point to the true top, and the gap of 1.2 eV is HSE06's by our DFT code. These values leave out spin–orbit coupling, which hardly changes the ground state's gap.", "Only the nearest neighbours are listed, so longer bonds may be left out.", "A shallow level's depth isn't the hybrid's own, since the model takes its mass and permittivity from the study in r²SCAN.", "The remaining notes are on the crystal's structure and ground state.", "r²SCAN puts Cu's and Ag's filled d levels too high, so such a compound's gap is typically 0.6 to 1.1 eV too narrow, and can close."], "caution": "Some of these results are doubtful; see the notes after them.", "values": {"host_band_gap_eV": 1.16, "stable_charges": [1, 0], "transition_levels": [{"charges": "+1/0", "above_valence_band_eV": 1.14, "below_conduction_band_eV": 0.02, "kind": "shallow donor"}]}, "structure": {"cell": {"a": 5.404, "c": 10.855}, "sites": [["Cu", "4d", 0, 0.5, 0.25], ["Zn", "2a", 0, 0, 0], ["Sn", "2b", 0, 0, 0.5], ["S", "8i", 0.2424, 0.2424, 0.1328]], "relaxed_in": "r²SCAN", "starting_structure": "a calculated one from the Materials Project"}, "ground_state": {"method": "r²SCAN", "program": "our DFT code", "energy_above_hull_meV_per_atom": 5, "magnetic_order": "none"}, "notes_on_the_results": {"notes": ["As the Fermi level rises through the gap, the defect's charge goes from +1 to 0. (+1/0) is shallow: no deeper state of its electron was found, and a hydrogen-like model with a calculated band mass of 0.15 free-electron masses binds it by roughly 0.016 eV. No negative state was found to be stable in the gap (though the crossing (+1/−1) lies only 0.40 eV inside the conduction band).", "Counting from the valence-band top, the study from r²SCAN's energies, in the same gap, has (+1/0) shallow, about 0.016 eV from the conduction-band bottom by a hydrogen-like model.", "At a charge of +1, it has 4 S at 2.28 Å, where Zn had 4 S at 2.35 Å.", "Another form of this crystal is 3 meV per atom lower, so this one may be unstable to a distortion that this supercell can't hold."]}, "run_times": {"this_property": ["Our DFT code, HSE06 single point with band energies (8 atoms, 5×5×5 k-mesh, bands at 1 k-point): 46 s on 16 vCPUs (AMD EPYC).", "Our DFT code, r²SCAN single point with band energies (8 atoms, 147 k-points, bands at 4 k-points): 7 s on 4 vCPUs (AMD EPYC).", "Our DFT code, r²SCAN DFPT permittivity and Born charges with their ground state (8 atoms, 75 k-points): 5.6 min on 4 vCPUs (AMD EPYC).", "Our DFT code, r²SCAN DFPT Γ-point phonons with their ground state (8 atoms, 75 k-points): 5.6 min on 16 vCPUs (AMD EPYC).", "pydefect, finite-size charge corrections, 13 runs: 2 to 4 s each on 4 vCPUs, summing to 30 s.", "Its runs, timed or not, include those on the perfect crystal, and the semilocal search for the defect's structures."]}}